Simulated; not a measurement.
{"formula": "TiFe14Ge", "space_group": "Cmmm", "property": "relaxed structure and formation energy", "method": {"name": "r²SCAN", "program": "dft", "known_error": "On magnetic metals in our tests, it missed measured formation enthalpies by 0.08 eV per atom and volumes by 2% on average. Its competing phases and elements may have used any of our builds. Put on one zero, their energies agreed within 0.13 meV per atom in nine of ten, but about one magnetic run in fifty ended in another state."}, "notes": ["A learned potential took the relaxation's first steps, and DFT finished it. No distortion of lower symmetry was looked for, except any that an order of spins or orbitals brings, so the crystal may be unstable against one.", "The hull is built from a list of measured and predicted phases of these elements, in the same method. Most of those were relaxed by a learned potential and then loosely by DFT, which in a few left the potential's cell as it was.", "In our tests the cohesive energies of 22 transition metals missed by 0.4 eV per atom on average, and a compound carries its elements' errors in proportion.", "The states at the Fermi level are averaged over about 0.1 eV.", "A label such as Fe1 counts that element's sites, in the structure's order.", "The formation energy is relative to ω-Ti (lower in r²SCAN than its usual form), ferromagnetic bcc Fe and diamond Ge.", "Our list of phases has no other structure of this formula, so none was compared.", "r²SCAN puts the magnetic metals Cr, Fe and Co too low in energy beside many of their compounds, so one that has been made can seem unstable, most of all where that element is among its competing phases. In our tests, the formation energies of CoSb, Co₂P, Zr₂Co, HfCo₂, FeGe, FeSi and Cr₃Si lay about 0.1 to 0.2 eV per atom above measured ones, but those of Pt's alloys with Cr or Fe (CrPt₃, FePt, FePt₃ and Fe₃Pt) lay about as far below.", "r²SCAN can give a metal moments that are too large, or that the real one lacks, and can choose the wrong order."], "structure": {"cell": {"a": 5.793, "b": 8.152, "c": 8.151}, "sites": [["Ti", "2a", 0, 0, 0], ["Fe", "2c", 0.5, 0, 0.5], ["Fe", "2d", 0, 0, 0.5], ["Fe", "4e", 0.25, 0.25, 0], ["Fe", "4f", 0.25, 0.25, 0.5], ["Fe", "8n", 0, 0.2513, 0.2507], ["Fe", "8o", 0.2488, 0, 0.2576], ["Ge", "2b", 0.5, 0, 0]], "relaxed_in": "r²SCAN", "before_relaxation": {"source": "a calculated one from the Alexandria database", "space_group": "Cmmm", "cell": {"a": 5.707, "b": 8.101, "c": 8.14}, "sites": [["Ti", "2a", 0, 0, 0], ["Fe", "2c", 0.5, 0, 0.5], ["Fe", "2d", 0, 0, 0.5], ["Fe", "4e", 0.25, 0.25, 0], ["Fe", "4f", 0.25, 0.25, 0.5], ["Fe", "8n", 0, 0.2508, 0.2514], ["Fe", "8o", 0.2506, 0, 0.2564], ["Ge", "2b", 0.5, 0, 0]]}}, "values": {"formation_energy_eV_per_atom": -0.065, "energy_above_hull_meV_per_atom": 31, "cohesive_energy_eV_per_atom": 4.68, "band_gap_eV": 0.0, "states_at_fermi_level_per_eV_per_atom": 0.49, "unenhanced_sommerfeld_coefficient_mJ_per_K2_per_mol_of_atoms": 1.16, "density_g_per_cm3": 7.79, "volume_Å3_per_atom": 12.03, "magnetic_order": "ferrimagnetic", "kind_of_order_is_decided_in_this_method": true, "net_moment_μB_per_formula_unit": 34.27, "dimensions_of_bonding": 3, "is_polar": false, "nearest_neighbours_Å": {"Fe–Fe": 2.45, "Fe–Ge": 2.5, "Ti–Fe": 2.5}, "neighbours": {"Ti": "12 Fe (4 at 2.50, 4 at 2.55 and 4 at 2.89 Å) and 2 Ge at 2.90 Å", "Fe1, Fe2 and Fe4": "14 Fe (8 at 2.45 to 2.50 and 6 at 2.84 to 2.90 Å)", "Fe3": "2 Ti at 2.50 Å, 2 Ge at 2.50 Å and 10 Fe (4 at 2.50, 2 at 2.90 and 4 at 2.93 Å)", "Fe5": "12 Fe (8 at 2.50 to 2.51 and 4 at 2.87 to 2.90 Å), 1 Ge at 2.88 Å and 1 Ti at 2.89 Å", "Fe6": "12 Fe (6 at 2.45 to 2.51 and 6 at 2.84 to 2.93 Å), 1 Ti at 2.55 Å and 1 Ge at 2.55 Å", "Ge": "12 Fe (4 at 2.50, 4 at 2.55 and 4 at 2.88 Å) and 2 Ti at 2.90 Å"}, "lowest_mixture_of_other_formulas": [{"formula": "Fe", "share_of_atoms": 0.812}, {"formula": "TiFeGe", "space_group": "Pnma", "share_of_atoms": 0.188, "formation_energy_eV_per_atom": -0.513, "structure_is_from": "our own calculations"}], "energy_above_that_mixture_meV_per_atom": 31}, "run_times": {"relaxation_and_ground_state": ["The learned potential PET-OMat, first guess at the structure, which DFT may not use (16 atoms): 10 s on 4 vCPUs (AMD EPYC).", "r²SCAN single point (16 atoms, 48 k-points, spin-polarised): 89 s on 4 vCPUs (Intel Xeon).", "r²SCAN single point, 2 runs (16 atoms, 256 k-points, spin-polarised, light settings): 50 s to 7.5 min each on 16 vCPUs (Intel Xeon).", "r²SCAN single point (16 atoms, 256 k-points, spin-polarised, light settings): 6.2 min on 32 vCPUs (Intel Xeon).", "r²SCAN relaxation, 2 runs (16 atoms, 240 k-points, spin-polarised): 18 s (6 steps) and 58 s (7 steps) on 16 vCPUs.", "r²SCAN single point (16 atoms, 256 k-points, light settings): 32 s on 4 vCPUs (Intel Xeon).", "r²SCAN single point, 87 runs (spin-polarised): from 9 s to 2.3 min (both of those: 16 atoms, 256 k-points, light settings) on 16 vCPUs, summing to 68 min.", "r²SCAN single point, with its SCF unconverged (16 atoms, 256 k-points, spin-polarised, light settings): 3.5 min on 16 vCPUs (Intel Xeon).", "r²SCAN single point with band energies (16 atoms, 1,024 k-points, bands at 193 k-points, spin-polarised): 1.7 min on 16 vCPUs (Intel Xeon).", "Together these used 25 vCPU-hours."]}}